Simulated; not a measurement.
{"formula": "GaS", "space_group": "P6_3/mmc", "property": "sound speeds, the Debye temperature, and rough estimates of the thermal conductivity", "method": {"name": "Christoffel's equation for sound, starting from the crystal as relaxed in PBE+D3", "program": "dft", "run_in": "PBE+D3", "by_quantity": ["Debye temperature, longitudinal speed of sound, transverse speed of sound: PBE+D3, from the elastic constants"], "in_general": "The elastic constants, from strained cells in the ground state's own method, give the speeds and the Debye temperature. Cahill's model gives the conductivity of a glass, and Slack's formula a rough one for the crystal, with no scattering calculated and the anharmonicity guessed from Poisson's ratio. In our test on 51 measured crystals, with r²SCAN's elastic constants, Slack's was typically off by a factor of 2.6, either way. The ground state's own program gives the stresses. Our own scripts fit the elastic constants to them, and apply the published formulas."}, "values": {"longitudinal_sound_speed_of_a_polycrystal_in_km/s": 4.01, "shear_sound_speed_of_a_polycrystal_in_km/s": 2.34, "Debye_mean_of_the_sound_speeds_in_km/s": 2.38, "highest_sound_speed_in_any_direction_in_km/s": 5.32, "lowest_sound_speed_in_any_direction_in_km/s": 1.56, "acoustic_impedance_of_a_polycrystal_in_MRayl": 15.7, "Debye_temperature_from_the_elastic_constants_in_K": 255, "least_lattice_thermal_conductivity_at_300_K_by_Cahill's_model_in_W/(m_K)": 0.59, "lattice_thermal_conductivity_at_300_K_by_Slack's_formula_in_W/(m_K)": 2.9}, "structure": {"cell": {"a": 3.59, "c": 15.446}, "sites": [["Ga", "4f", "1/3", "2/3", 0.1708], ["S", "4f", "1/3", "2/3", 0.6003]], "relaxed_in": "PBE+D3", "starting_structure": "a measured one from the Crystallography Open Database"}, "notes_on_the_results": {"notes": ["Sound, from the elastic constants by the DFT code's PBE+D3: in a polycrystal 4.01 km/s lengthwise and 2.34 in shear, from a bulk modulus of 34.5 GPa, a shear modulus of 21.4 GPa and a density of 3.92 g/cm³. Its acoustic impedance is 15.7 MRayl.", "The three waves' speeds in km/s are 5.32, 3.25 and 1.56 along a; 3.15, 1.56 and 1.56 along c. Over all directions they range from 1.56 to 5.32.", "Debye temperature: 255 K, from a mean speed of 2.38 km/s, which is over the single crystal's directions and weights the slowest waves most.", "Cahill's model gives 0.59 W/(m K) at 300 K for the conductivity that its lattice would have as a glass, which is roughly the least that it could have.", "Slack's formula gives 2.9 W/(m K) at 300 K, for 8 atoms in the primitive cell and a Grüneisen parameter of 1.47, which is only guessed from Poisson's ratio, 0.24. No scattering of phonons was calculated."]}, "run_times": {"this_calculation": ["PBE+D3 relaxation in a fixed cell for the elastic constants, 5 runs (8 atoms, 128 k-points): from 3 s (2 steps) to 27 s (5 steps) on 4 vCPUs, summing to 63 s."]}}